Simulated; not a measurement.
{"material": "R-3m PtCoO₂(01-12) on Im-3m Na(110)", "family": "joints between two conductors", "design": {"substrate": "Na", "film": "PtCoO2", "fit": 1}, "method": "One abrupt interface between two stoichiometric slabs in vacuum, at 0 K, with the film strained to the substrate. Indices are on the axes of each space group's standard setting. Each crystal was relaxed beforehand in r²SCAN+rVV10 in VASP. The learned potential PET-MAD ranked its faces and endings, and with D3 chose the arrangement, and but for magnetic metals and some other magnets set the film's thinning and inner displacements and each slab's far face, which DFT holds as they are. r²SCAN+rVV10 in our DFT code (PAW, 480 eV, dipole correction) relaxed up to 6 Å on each side of the interface, and the same atoms of each slab alone, for up to three pairs of endings. The values are those of the pair with the highest work of separation less the cost of its two cuts, which is the potential's less what the bare slabs gain in DFT.", "check_against_measurements": {"summary": "The works were compared with published values for 30 pairs. The 6 pairs of solid elements, whose values rest on estimated surface energies, were 0.27 J/m² off (root mean square), but the 24 of a metal on a carbide, nitride or boride, mostly measured as liquid drops and then raised by 28% (the median by which the solid metals' calculated surface energies exceed their liquids' measured surface tensions), were 1.3 J/m² too high on average, and their differences hardly beat predicting none (1.15 against 1.26 J/m²). The work functions of 41 faces, nearly all of elements, were 0.31 eV off, and 0.11 eV too low on average. Works between other compounds, and the distance, are unchecked. About a fifth of the library was added after this comparison: most of its magnets, ordered alloys and semimetals, every crystal of over 24 atoms, and those with Pr, Nd or a noble gas.", "properties": {"work of separation": {"bar": "missed, with an error in a change of 1.18 J/m², against a bar of 0.45 and 1.44 for predicting no change", "least_change_taken_as_resolved": "1.45 J/m²"}, "contact potential": {"bar": "missed, with an error in a change of 0.41 eV, against a bar of 0.30 and 0.82 for predicting no change", "least_change_taken_as_resolved": "0.45 eV"}}}, "warnings": ["Nothing tests how far the two crystals would react in time, or whether this interface could be grown. Other faces, endings or oxygen contents can give very different values."], "substrate": {"formula": "Na", "space_group": "Im-3m", "lattice_lengths_A": [4.183, 4.183, 4.183], "face": "(110)", "cells_in_the_ending": 1, "outer_planes_before_relaxing": "Na, Na at 3.0 Å", "bare_work_function_eV": 2.98}, "film": {"formula": "PtCoO2", "space_group": "R-3m", "lattice_lengths_A": [2.815, 2.815, 17.819], "face": "(01-12)", "cells_in_the_ending": 1, "outer_planes_before_relaxing": "O, PtCo at 0.5 Å, O at 1.1 Å, O at 2.4 Å", "on_the_relaxed_bare_face": "each element's outermost atom lies at a depth of 0.0 Å for O, 0.6 Å for Co and 0.7 Å for Pt", "note": "The lattice lengths are the unstrained crystal's, and the bare levels the strained film's.", "bare_work_function_eV": 5.26}, "fit": "3 cells of PtCoO₂(01-12) on 4 of Na(110), with [01-1-1] along [1-10], in 49.5 Å² and 76 atoms; the film is strained by −0.9% and −3.9% in the plane and +2.5% along its normal", "values": {"work_of_separation_J_per_m2": 1.55, "shortest_distance_across_A": 2.21, "contact_potential_eV": 2.28}, "standard_errors": {}, "definitions": {"work_of_separation_J_per_m2": "The energy to part the interface into two relaxed slabs, with the film still strained.", "shortest_distance_across_A": "The shortest distance between an atom of the substrate and one of the film.", "contact_potential_eV": "The film's work function less the substrate's, on the bare faces that join."}, "search": ["the learned potential PET-MAD, with D3's dispersion, relaxed 32 placings, and has a work of separation of 1.67 J/m² for this one", "PtCoO₂ ends, before relaxing and in one cell of its face, in O, PtCo at 0.5 Å, O at 1.1 Å, O at 2.4 Å"], "other_endings": [], "bonding": "shortest distance across 2.21 Å (O–Na, the film's atom first); contacts within 1.17 times their covalent radii and 0.7 Å of both atoms' shortest: O–Na 10.1 per nm² at 2.21–2.61 Å, Co–Na 6.1 per nm² at 2.90–2.91 Å, Pt–Na 6.1 per nm² at 2.92–3.05 Å", "structure": {"cell_A": [[-4.831, 3.416, 0.0], [-4.831, -6.831, 0.0], [0.0, 0.0, 34.56]], "symbols": "Na Na Na Na Na Na Na Na Na Na Na Na Na Na Na Na O Co Pt O O Co Pt O O Co Pt O O Co Pt O O Co Pt O O Co Pt O O Co Pt O O Co Pt O O Co Pt O O Co Pt O O Co Pt O O Co Pt O O Co Pt O O Co Pt O O Co Pt O", "substrate_atoms": 16, "positions_from_the_learned_potential_A": [[-4.83, -1.71, 6.52], [-6.04, -3.42, 9.47], [-4.87, -1.69, 12.45], [-6.29, -3.2, 15.59], [-6.04, 1.71, 6.52], [-7.24, -0.01, 9.47], [-1.21, -1.69, 12.52], [-2.91, -3.56, 15.47], [-2.41, 1.71, 6.52], [-3.62, -0.01, 9.47], [-7.27, -5.07, 12.46], [-3.5, -0.07, 15.59], [-8.45, -1.71, 6.52], [-4.83, 3.41, 9.47], [-3.67, -5.08, 12.25], [-4.84, -6.27, 15.46], [-2.97, -2.12, 28.04], [-3.0, -0.39, 27.44], [-6.31, 0.24, 27.39], [-4.75, -0.86, 26.88], [-2.61, -0.67, 25.64], [-4.31, -1.18, 25.06], [-5.92, 1.66, 25.02], [-4.38, 0.58, 24.46], [-3.85, -1.51, 23.24], [-3.93, 0.26, 22.66], [-2.32, -2.59, 22.66], [-5.63, -0.25, 22.07], [-3.48, -0.06, 20.86], [-5.18, -0.58, 20.26], [-1.95, -1.14, 20.3], [-5.26, 1.2, 19.7], [-4.74, -0.88, 18.45], [-4.88, 0.92, 17.89], [-3.19, -1.97, 17.86], [-6.48, 0.37, 17.18], [-4.58, -4.4, 28.04], [-4.61, -2.67, 27.44], [-7.92, -2.04, 27.39], [-6.36, -3.14, 26.88], [-4.22, -2.95, 25.64], [-5.92, -3.46, 25.06], [-7.53, -0.61, 25.02], [-5.99, -1.7, 24.46], [-5.46, -3.78, 23.24], [-5.54, -2.02, 22.66], [-3.93, -4.86, 22.66], [-7.24, -2.53, 22.06], [-5.09, -2.34, 20.86], [-6.77, -2.86, 20.25], [-3.56, -3.43, 20.28], [-6.87, -1.09, 19.67], [-6.32, -3.18, 18.41], [-6.44, -1.37, 17.84], [-4.77, -4.28, 17.77], [-8.04, -1.96, 17.0], [-1.36, 0.15, 28.04], [-6.22, -4.95, 27.44], [-4.7, 2.51, 27.39], [-3.14, 1.42, 26.88], [-5.83, -5.22, 25.64], [-2.7, 1.1, 25.06], [-9.14, -2.89, 25.02], [-7.6, -3.97, 24.46], [-2.24, 0.77, 23.24], [-7.15, -4.29, 22.66], [-0.71, -0.31, 22.66], [-4.02, 2.03, 22.07], [-6.69, -4.62, 20.86], [-3.56, 1.71, 20.26], [-5.16, -5.69, 20.28], [-8.47, -3.36, 19.67], [-3.13, 1.4, 18.45], [-8.06, -3.66, 17.84], [-1.58, 0.3, 17.86], [-4.88, 2.62, 17.18]], "relaxed_positions_A": [[-4.83, -1.71, 6.52], [-6.04, -3.42, 9.47], [-4.88, -1.69, 12.51], [-6.3, -3.2, 15.57], [-6.04, 1.71, 6.52], [-7.24, -0.01, 9.47], [-1.22, -1.69, 12.55], [-2.88, -3.56, 15.46], [-2.41, 1.71, 6.52], [-3.62, -0.01, 9.47], [-7.27, -5.07, 12.51], [-3.49, -0.07, 15.55], [-8.45, -1.71, 6.52], [-4.83, 3.41, 9.47], [-3.65, -5.09, 12.29], [-4.82, -6.3, 15.46], [-2.96, -2.13, 28.07], [-2.99, -0.4, 27.47], [-6.3, 0.23, 27.42], [-4.75, -0.87, 26.91], [-2.61, -0.68, 25.67], [-4.3, -1.19, 25.09], [-5.91, 1.65, 25.05], [-4.38, 0.57, 24.49], [-3.84, -1.52, 23.28], [-3.92, 0.25, 22.69], [-2.32, -2.6, 22.69], [-5.62, -0.26, 22.11], [-3.48, -0.06, 20.88], [-5.18, -0.57, 20.29], [-1.95, -1.14, 20.3], [-5.26, 1.2, 19.73], [-4.74, -0.87, 18.49], [-4.87, 0.92, 17.9], [-3.2, -1.97, 17.91], [-6.48, 0.37, 17.23], [-4.58, -4.41, 28.07], [-4.6, -2.68, 27.47], [-7.91, -2.05, 27.42], [-6.36, -3.15, 26.91], [-4.22, -2.96, 25.67], [-5.91, -3.47, 25.09], [-7.52, -0.62, 25.05], [-5.99, -1.71, 24.49], [-5.45, -3.79, 23.28], [-5.54, -2.03, 22.69], [-3.93, -4.87, 22.69], [-7.23, -2.54, 22.1], [-5.09, -2.34, 20.88], [-6.78, -2.85, 20.27], [-3.56, -3.43, 20.3], [-6.88, -1.09, 19.7], [-6.33, -3.18, 18.44], [-6.43, -1.38, 17.84], [-4.78, -4.27, 17.81], [-8.06, -1.95, 17.04], [-1.35, 0.14, 28.07], [-6.21, -4.96, 27.47], [-4.69, 2.5, 27.42], [-3.14, 1.41, 26.91], [-5.83, -5.23, 25.67], [-2.69, 1.09, 25.09], [-9.13, -2.9, 25.05], [-7.6, -3.98, 24.49], [-2.23, 0.76, 23.28], [-7.15, -4.3, 22.69], [-0.71, -0.32, 22.69], [-4.01, 2.02, 22.11], [-6.7, -4.62, 20.88], [-3.57, 1.71, 20.29], [-5.16, -5.7, 20.3], [-8.47, -3.35, 19.7], [-3.14, 1.4, 18.49], [-8.05, -3.68, 17.84], [-1.59, 0.31, 17.91], [-4.89, 2.62, 17.23]], "largest_force_eV_per_A": 0.025}, "run_times": ["structure search with the learned potential PET-MAD and D3 (76 atoms): 205 s on 16 vCPUs (AMD EPYC).", "r²SCAN+rVV10 relaxation of a slab in our DFT code, 3 runs (16 to 76 atoms): 27 to 172 s each on 16 vCPUs (AMD EPYC).", "r²SCAN+rVV10 single point of a slab in our DFT code, 3 runs (16 to 76 atoms): 8 to 101 s each on 16 vCPUs (AMD EPYC)."]}